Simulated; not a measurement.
{"formula": "MgIr4Al3", "space_group": "P4/mmm", "property": "electric field gradients and quadrupole couplings", "method": {"name": "r²SCAN", "program": "dft", "known_error": "In our tests on 74 crystals, 83 quadrupole couplings of various elements lay typically 10% from the measured ones, and within 25% four times in five, though small ones can be far off."}, "notes": ["Spin–orbit coupling is left out, which can move the gradients at and beside Ir. In our tests it moved some heavy elements' by next to nothing, and Bi's in Bi₂Se₃ by over half."], "caution": "Some of these results are doubtful; see the notes after them.", "values": {"sites": null}, "structure": {"cell": {"a": 4.248, "c": 6.034}, "sites": [["Mg", "1a", 0, 0, 0], ["Ir", "4i", 0, 0.5, 0.2563], ["Al", "1b", 0, 0, 0.5], ["Al", "1c", 0.5, 0.5, 0], ["Al", "1d", 0.5, 0.5, 0.5]], "relaxed_in": "r²SCAN", "starting_structure": "a calculated one from the Alexandria database"}, "ground_state": {"method": "r²SCAN", "program": "dft", "energy_above_hull_meV_per_atom": 0, "magnetic_order": "none"}, "notes_on_the_results": {"notes": ["The gradients are for atoms at rest. Vzz is the tensor's principal value of largest size, in 10²¹ V/m², and η its asymmetry. C_Q is the size of eQVzz/h, for ¹⁹¹Ir, which has spin 3/2 and Q = +816 mb (Stone, IAEA, INDC(NDS)-0833, 2021). A site's number counts its element's sites in the structure's order. None is given as a value, since a gradient at Ir didn't settle.", "The gradient at Ir didn't settle, since its Vzz of about +0.79 changes by 0.83 on a coarser mesh of k-points.", "Vzz at other sites: Mg −0.04, Al1 −0.58, Al2 +0.63, Al3 +0.07.", "At another element's site that isn't called unsure, a coarser mesh of k-points may change the gradient by up to a quarter, or by 0.04 × 10²¹ V/m² where it is small."]}, "run_times": {"this_property": ["r²SCAN single point with electric field gradients (8 atoms, 3,528 k-points, 800 eV cutoff): 36 s on 16 vCPUs (AMD EPYC).", "r²SCAN single point with electric field gradients (8 atoms, 1,694 k-points, 800 eV cutoff): 60 s on 4 vCPUs (AMD EPYC).", "Together these used 14 vCPU-minutes."]}}